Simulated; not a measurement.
{"formula": "RhS2", "space_group": "Pa-3", "property": "Bader charges", "method": {"name": "r²SCAN, with Bader's analysis of the density", "program": "our DFT code", "known_error": "In our tests on over 100 crystals, our DFT code's and VASP's mean charges of an element differed by 0.01 e in the median, and by about 0.3 e at most, in perchlorates, where our DFT code's match a calculation with all the electrons."}, "notes": ["A Bader charge is not an oxidation state: in a salt it's usually smaller, and in an alloy it also counts how the atoms share the space.", "Our own script averages the atoms' charges, and gives any maximum of the density on a bond between two like atoms of a non-metal or metalloid to those atoms.", "Electrons between the atoms, as in an electride, count as an atom's unless the density has a maximum there.", "The remaining notes are on the crystal's structure and ground state.", "A real form can lie above another if it is made at high pressure or temperature. DFT can also misrank two forms, as r²SCAN puts rutile above anatase, and hcp Co above bcc."], "caution": "The crystal's structure or ground state is in some doubt; see the notes after the results.", "values": {"mean_charges_e": {"Rh": 0.48, "S": -0.24}, "mean_basin_volumes_Å3": {"Rh": 14.6, "S": 16.3}}, "structure": {"cell": {"a": 5.739}, "sites": [["Rh", "4a", 0, 0, 0], ["S", "8c", 0.3926, 0.3926, 0.3926]], "relaxed_in": "r²SCAN", "starting_structure": "a calculated one from the Materials Project"}, "ground_state": {"method": "r²SCAN", "program": "our DFT code", "energy_above_hull_meV_per_atom": 91, "magnetic_order": "antiferromagnetic", "kind_of_order_is_decided_in_this_method": false}, "notes_on_the_results": {"notes": ["The remaining notes are on the crystal's structure and ground state.", "The crystal lies 91 meV per atom above another structure of this formula, one built by analogy with a form of IrS₂, in space group Pnma.", "The magnetic order is undecided, since the lowest states are too close to rank with confidence. DFT often gives a metal weak moments that the real one lacks, so this one's may not be real.", "In its magnetic order, a distortion strains the crystal by up to 0.3%, which is averaged out in the structure that is given.", "The ground state leaves out spin–orbit coupling, which is strong on Rh, and can change or remove the moments, and with them the order and any gap."]}, "run_times": {"this_property": ["Our DFT code, r²SCAN single point with Bader charges (24 atoms, 216 k-points, spin-polarised): 56 s on 16 vCPUs (AMD EPYC)."]}}